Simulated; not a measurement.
{"formula": "NaMnAlF6", "space_group": "P-31c", "property": "altermagnetism and spin splitting", "method": {"name": "r²SCAN+U (U = 1.7 eV on Mn)", "program": "dft", "known_error": "Its classing of a given order agreed with a second analysis for all 137 antiferromagnets in our tests, and r²SCAN overstated the largest splitting by 40% in the one metal that we set against photoemission (Yang et al., arXiv:2405.12575)."}, "notes": ["These values belong to the calculated collinear order, which may well not be the real one, and another order would have others.", "In the calculated order, spins are opposed in all of the Mn–Mn pairs at 4.40 Å and in none at 5.23 Å. The real crystal's pattern can be another.", "The remaining notes are on the crystal's structure and ground state.", "In our tests on five chlorides and bromides, the gap in r²SCAN with a U was up to 1.5 eV too narrow. We have tested no fluoride, whose gap may be several eV too narrow.", "r²SCAN+U can choose the wrong magnetic order, or give one to a crystal that really has none."], "caution": "Some of these results are doubtful; see the notes after them.", "values": {"is_altermagnet": true, "largest_spin_moment_within_a_sphere_μB": 4.33, "wave_type": "g", "mean_splitting_in_the_top_1_eV_of_filled_states_eV": 0.002, "mean_splitting_in_the_bottom_1_eV_of_empty_states_eV": 0.001, "largest_splitting_in_those_filled_states_eV": 0.006, "is_clearly_below_other_sorts_of_order": false, "best_other_order_less_best_altermagnet_meV_per_magnetic_atom": 0.2}, "structure": {"cell": {"a": 5.234, "c": 8.795}, "sites": [["Na", "2c", "1/3", "2/3", 0.25], ["Mn", "2b", 0, 0, 0], ["Al", "2d", "2/3", "1/3", 0.25], ["F", "12i", 0.0589, 0.3723, 0.6321]], "relaxed_in": "r²SCAN+U (U = 1.7 eV on Mn)", "starting_structure": "a calculated one from the Alexandria database"}, "ground_state": {"method": "r²SCAN+U", "program": "dft", "energy_above_hull_meV_per_atom": 18, "magnetic_order": "antiferromagnetic", "kind_of_order_is_decided_in_this_method": false}, "notes_on_the_results": {"notes": ["It is an altermagnet, of g-wave type. No translation or inversion takes one spin's atoms to the other's, but a twofold rotation does. So the two spins' bands are split, with a sign that changes across four surfaces through Γ. Of the orders that were searched, the best that isn't an altermagnet lies within 0.5 meV per Mn of it, which is too close to rank. That compares the best order of each sort on the structure and k-points of the search's rougher runs, and so leaves out what each gains by relaxing. An order that alternates from cell to cell is no altermagnet. For each of the 3 distinct ways to double the cell, the one that is most like this order was also run, with no atom moved from this order's own relaxed structure. The lowest of those, which alternates across the (001) planes, lies within 0.5 meV per Mn of it, which is too close to rank. The energy that is given for the best other order counts the lowest of the doubled cells too.", "The splittings leave out spin–orbit coupling, and are between each band and the same band of the other spin at its k-point. A mean splitting is over a mesh of 1,009 k-points that is skewed to keep off the planes where symmetry allows no splitting. The largest splitting found in the top 1 eV of the filled states is 0.006 eV, between −0.04 and −0.03 eV from the valence top, at a point near k = (0.32, −0.01, 0.23). Bands are paired in order of energy, which understates a splitting where they cross. Here k is in the reciprocal axes of the conventional cell.", "The remaining notes are on the crystal's structure and ground state.", "The magnetic order is undecided, since the lowest states are too close to rank with confidence.", "The gap depends on the order: in r²SCAN+U and on the same k-points, another state, with a net moment of 5.0 μB per formula unit, has a gap that is 0.42 eV narrower."]}, "run_times": {"this_property": ["r²SCAN+U single point with band energies, 2 runs (18 atoms, 245 k-points, bands at 252 k-points, spin-polarised): 28 to 36 s each on 16 vCPUs (Intel Xeon).", "r²SCAN+U single point, 4 runs (spin-polarised): from 14 s (18 atoms, 144 k-points) to 36 s (36 atoms, 72 k-points) on 16 vCPUs (Intel Xeon), summing to 1.7 min.", "Together these used 44 vCPU-minutes."]}}